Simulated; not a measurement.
{"formula": "Rb2ScF5", "space_group": "C2/m", "property": "band gap under pressure", "method": {"name": "r²SCAN, from cells of slightly less and more volume with the shape and atoms relaxed, at 0 K", "program": "dft", "known_error": "In our tests of r²SCAN on nine mostly stiff crystals without moments, the gap's dE/d ln V was on average 1.0 eV from the measured one and its dE/dP 7 meV per GPa, though a soft crystal's error per GPa can be many times that."}, "notes": ["The remaining notes are on the crystal's structure and ground state.", "The gap of a halide in r²SCAN is typically 25 to 35% too narrow, by our tests."], "caution": "Some of these results are doubtful; see the notes after them.", "structure": {"cell": {"a": 13.845, "b": 5.989, "c": 7.643, "beta": 119.1}, "sites": [["Rb", "4i", 0.0239, 0, 0.7535], ["Rb", "4i", 0.3331, 0, 0.7268], ["Sc", "4i", 0.3136, 0, 0.2197], ["F", "4e", 0.25, 0.25, 0], ["F", "4i", 0.1616, 0, 0.1941], ["F", "4i", 0.4415, 0, 0.1674], ["F", "8j", 0.1349, 0.2602, 0.5783]], "relaxed_in": "r²SCAN", "starting_structure": "a guess, made by putting other elements into another crystal's structure, and relaxing or resizing it with learned potentials"}, "values": {"gap_slope_with_pressure_meV_per_GPa": 27.3, "gap_slope_with_log_volume_eV": -0.91, "least_direct_gap_slope_with_log_volume_eV": -0.92, "hydrostatic_bulk_modulus_GPa": 33.5}, "ground_state": {"method": "r²SCAN", "program": "dft", "energy_above_hull_meV_per_atom": 0, "band_gap_eV": 7.45, "magnetic_order": "none"}, "notes_on_the_results": {"notes": ["With 2% less and more volume (steps of 0.02 in ln V), and the shape and atoms relaxed, the pressure changes by +0.71 and −0.63 GPa, which is a bulk modulus of 33.5 GPa. Each 1% of volume changes a by 0.26%, b by 0.27% and c by 0.41%, and the angles too.", "The r²SCAN gap changes by +18 meV when squeezed and by −19 meV when stretched, so dE/d ln V is −0.91 eV and dE/dP is 27.3 meV per GPa.", "The least direct gap changes by +18 meV when squeezed and by −19 meV when stretched, so its dE/d ln V is −0.92 eV and its dE/dP is 27.5 meV per GPa.", "A slope of under 1 eV in the volume is within the method's error, so even its sign is unsure."]}, "run_times": {"this_property": ["r²SCAN relaxation in a fixed cell, 7 runs (16 atoms, 135 k-points): from 6 s (2 steps) to 19 s (4 steps) on 16 vCPUs, summing to 82 s.", "r²SCAN single point with band energies, 3 runs (16 atoms, 36 k-points, bands at 52 k-points): 4 to 10 s each on 16 vCPUs, summing to 24 s.", "Together these used 28 vCPU-minutes."]}}